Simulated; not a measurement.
{"formula": "Cr2V4O13", "space_group": "P2_1/c", "property": "orbital make-up of the electronic states", "method": {"name": "r²SCAN+U (U = 1 eV on Cr and 1 eV on V), with Löwdin's projections of the states", "program": "our DFT code", "known_error": "In our tests on eleven compounds of Cr to Ni, VASP's U, which acts on other orbitals than our DFT code's, gave the d states 1 to 9 points more of the valence edge, in one made the lowest empty state another band's, and moved the d states' centre up by up to 0.4 eV and the anion's p down by up to 0.6 in the five where those were compared, while another choice of orbitals often changes a share by 10 to 60% of itself."}, "notes": ["Our DFT code projects the states on free atoms' orbitals, made orthogonal by Löwdin's method, and our own script averages over energy, so counts and shares are approximate.", "A shell's centre is the mean energy of the middle 80% of its filled states, over all its element's atoms, and its marks are the means around their 10% and 90% points. Its count includes its share of the bonds, so a formally empty shell has one too.", "What a shell has below the lowest energy that is counted, as in the 2s bands of N, O and F, is left out, so its count can be short.", "Energies are from the valence-band top, and states are counted down to −12 eV. A shell may have gaps between its marks, so its centre is a mean and needn't be a level. Weight in a distant band can pull a mark far out, and the centre too.", "The U lowers the filled states of the shell that it acts on and raises the empty ones, so these figures depend on its size.", "The shares of the highest filled and the lowest empty state are means over any states that are degenerate with them. Those within 0.3 eV can differ, since a flatter band nearby can outweigh that state.", "The rest of the states lies in shells that aren't named, such as most elements' outer s, or in no orbital, as between the atoms. Most metals' empty p shells aren't projected on, so their neighbours' counts and shares take in part of that weight.", "The remaining notes are on the crystal's structure and ground state.", "In our tests on oxides, the gap in r²SCAN with a U missed measured ones by 0.5 eV on average, and was about as often too wide as too narrow.", "r²SCAN+U can choose the wrong magnetic order, or give one to a crystal that really has none."], "structure": {"cell": {"a": 8.292, "b": 9.323, "c": 14.516, "beta": 102.6}, "sites": [["Cr", "4e", 0.1896, 0.0012, 0.0156], ["Cr", "4e", 0.3127, 0.5012, 0.9921], ["V", "4e", 0.0347, 0.2106, 0.5936], ["V", "4e", 0.2464, 0.2231, 0.8293], ["V", "4e", 0.3585, 0.7388, 0.6746], ["V", "4e", 0.4575, 0.7067, 0.4081], ["O", "4e", 0.0067, 0.1144, 0.0472], ["O", "4e", 0.1131, 0.2244, 0.7171], ["O", "4e", 0.1501, 0.634, 0.9261], ["O", "4e", 0.1585, 0.1159, 0.5414], ["O", "4e", 0.1772, 0.1123, 0.9007], ["O", "4e", 0.2164, 0.6172, 0.6292], ["O", "4e", 0.2743, 0.1146, 0.3769], ["O", "4e", 0.3444, 0.6169, 0.1068], ["O", "4e", 0.3551, 0.616, 0.4751], ["O", "4e", 0.3423, 0.7103, 0.2895], ["O", "4e", 0.3574, 0.1325, 0.0855], ["O", "4e", 0.4436, 0.1615, 0.8168], ["O", "4e", 0.4897, 0.6163, 0.9514]], "relaxed_in": "r²SCAN+U (U = 1 eV on Cr and 1 eV on V)", "starting_structure": "a calculated one from the Materials Project"}, "values": {"filled_shells": {"Cr 3d": {"electrons_per_atom": 4.0, "centre_eV": -2.34, "lower_mark_eV": -4.9, "upper_mark_eV": -0.2}, "V 3d": {"electrons_per_atom": 2.9, "centre_eV": -4.12, "lower_mark_eV": -5.2, "upper_mark_eV": -2.0}, "O 2p": {"electrons_per_atom": 4.8, "centre_eV": -3.24, "lower_mark_eV": -5.1, "upper_mark_eV": -1.4}}, "shares_within_0.3_eV_of_the_valence_band_top_percent": {"Cr 3d": 52, "O 2p": 39, "V 3d": 6, "the rest": 3}, "shares_within_0.3_eV_of_the_conduction_band_bottom_percent": {"V 3d": 69, "O 2p": 17, "Cr 3d": 9, "the rest": 4}, "shares_of_the_highest_filled_state_percent": {"Cr 3d": 51, "O 2p": 41, "V 3d": 5, "the rest": 3}, "shares_of_the_lowest_empty_state_percent": {"V 3d": 74, "O 2p": 14, "Cr 3d": 7, "the rest": 5}}, "ground_state": {"method": "r²SCAN+U", "program": "our DFT code", "energy_above_hull_meV_per_atom": 0, "magnetic_order": "antiferromagnetic"}, "run_times": {"this_property": ["Our DFT code, r²SCAN+U single point with density of states (76 atoms, 3×3×3 k-mesh, 168-point k-mesh for the density of states, spin-polarised): 23 min on 16 vCPUs (AMD EPYC)."]}}